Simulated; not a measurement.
{"fragment": "Mo(PF3)5", "formula": "MoP5F15", "face": "Mo₃Si(110)", "about": "Part of a network of reactions for the thermal atomic layer deposition of Mo3Si on itself. The slab was cut from the crystal at rev-vdW-DF2's lattice (a = 4.891 Å), and is 6.7 Å thick, with its lowest 44% of atoms held and Si outermost. In rev-vdW-DF2 it had the lowest surface energy of 15 endings of 5 low-index faces that aren't polar, each in its smallest cell, at chemical potentials midway between those of the film's equilibria with its two neighbouring solids. In rev-vdW-DF2's tests of this slab with Cl, CO and an adatom, a finer k-mesh than the energies' moved an energy of adsorption by up to 0.008 eV (0.5%), a wider cell (where the site was the same) by 0.005 eV (0.3%), and more held layers by 0.05 eV (3.1%), where the percentages are of those energies' mean size.", "method": "Plane-wave PAW DFT. rev-vdW-DF2 made the structures and vibrations, from starts that learned potentials proposed, and r²SCAN+rVV10, optB88-vdW and RPBE are single points on those structures. optB88-vdW is close kin to rev-vdW-DF2, so their agreement shows little, and RPBE has no dispersion, so it binds large fragments too weakly. A star marks what is adsorbed. Each fragment is alone in its cell on a clean face, where a film that grows is crowded and rough. Energies are electronic, with no zero-point energy unless they say so. The slab is Mo72Si36, with its lowest 48 atoms held, in a cell of 2.03 nm² by 25 Å, with a dipole correction. Its k-mesh is 2×2 shifted for structures and 2×2 shifted for energies, which are extrapolated from a Gaussian smearing of 0.2 eV. Each energy had a search for lower electronic states. rev-vdW-DF2's also tested for a magnet, and the other methods have spin only where it found one. Free molecules and solids were relaxed in rev-vdW-DF2 too, in cells and meshes of their own, and each method has one cutoff for them and the slab. Atoms count as bonded within 1.22 times the sum of their covalent radii plus 0.1 Å, and hollows of different stacking aren't told apart. Wavenumbers are with the slab held still, so by the reduced mass the stretch of a bond to one of its atoms is too low, by up to about half where that atom is much the lighter.", "search": "The learned potential PET-MAD relaxed 112 starts, which were made by docking it at random sites. It then tried 96 changes to the lowest. Another learned potential relaxed 144 more starts. DFT relaxed 5 of the proposed structures. Its state came from none of those searches' starts, but from a second search or a saddle's descent.", "known_errors": ["Against 9 binding energies of H, O and small molecules on Ru, Rh and Ir, derived from measurements, the mean absolute error was 0.33 eV (29% of the mean size) in rev-vdW-DF2, 0.49 (43%) in r²SCAN+rVV10, 0.33 (29%) in optB88-vdW and 0.29 (25%) in RPBE. In rev-vdW-DF2, all of them were too strong. RPBE's error is mostly that of NH₃ and two alkanes, which it binds too weakly or not at all. In rev-vdW-DF2, 7 differences between them of over 0.2 eV (0.61 on average) were 25% off, and 100% had the right sign. So rev-vdW-DF2 missed our pass mark (0.2 eV and 25%, with differences under 50% off and 85% right in sign). Trends between faces are barely tested. No measured case had a halogen, a precursor or a large ligand, or was on Mo or a compound.", "In all 26 whole reactions that were checked against tabulated enthalpies (of metal halides, carbonyls and RuO₄), all four methods put the way from the gaseous precursor to the film too far uphill, by a mean 1.6 to 1.9 eV a molecule (47% to 57% of the mean size). Their spread doesn't show this error, and how it's shared among the steps is unknown.", "A random 75 early fragments were searched again, about three times as hard and from another seed. In rev-vdW-DF2 that found a state over 0.1 eV lower (3% of a mean formation energy) in 6 of them, by at most 0.8 eV. The larger ones among them had had about 50 to 65 starts on PET-MAD, where later ones have 112."], "first_starts_that_became_something_else_on_PET-MAD": {"Mo(PF2)2(PF3)3* + 2 F*": 21, "Mo(PF2)(PF3)4* + F*": 15, "Mo(PF2)2F(PF3)3* + F*": 10, "Mo(PF2)3(PF3)2* + 3 F*": 5, "others": 41}, "formation_energy_eV": {"reaction": "Mo(solid) + 15 HF(g) + 5 PH3(g) → Mo(PF3)5* + 15 H2(g)", "rev-vdW-DF2": -10.14, "r²SCAN+rVV10": -11.5, "optB88-vdW": -11.11, "RPBE": -5.24, "range": "6.26 eV, 66% of their mean size (1.36 eV without RPBE)", "signs": "agree"}, "in_rev-vdW-DF2": {"bonded": "Mo to 1 Si; F to 1 Mo; P to 1 Mo", "bonds_to_the_slab_Å": {"Mo1–Si(s)": [2.69], "F6–Mo(s)": [2.5], "P11–Mo(s)": [2.33]}, "own_bonds_Å": {"Mo1–P3": 2.25, "F2–P3": 1.63, "P3–F4": 1.59, "P3–F5": 1.59, "Mo1–P7": 2.32, "F6–P7": 1.65, "P7–F8": 1.58, "P7–F9": 1.59, "Mo1–F10": 2.53, "F10–P11": 1.64, "P11–F12": 1.59, "P11–F13": 1.58, "Mo1–P15": 2.39, "F14–P15": 1.58, "P15–F16": 1.59, "P15–F17": 1.59, "Mo1–P19": 2.33, "F18–P19": 1.58, "P19–F20": 1.58, "P19–F21": 1.57}, "bader_charge_e": -0.6, "bader_charges_e": {"Mo1": 0.64, "F2": -0.82, "P3": 2.11, "F4": -0.79, "F5": -0.8, "F6": -0.81, "P7": 2.1, "F8": -0.79, "F9": -0.81, "F10": -0.81, "P11": 2.09, "F12": -0.8, "F13": -0.8, "F14": -0.8, "P15": 2.19, "F16": -0.79, "F17": -0.82, "F18": -0.79, "P19": 2.28, "F20": -0.79, "F21": -0.79}, "work_function_eV": {"clean": 4.7, "with_it": 5.24}, "d_band_centre_of_the_bonded_atoms_when_clean_eV": -0.28, "largest_move_of_a_slab_atom_Å": 0.16, "wavenumbers_cm-1": "19 23 33 36 48 56 58 63 68 76 78 85 91 99 102 122 124 129 174 185 189 190 196 198 201 212 217 221 229 232 295 303 316 329 338 350 354 360 361 369 385 386 400 471 473 484 488 508 625 643 673 760 775 777 779 790 793 802 803 812 830 837 868", "poses_and_their_eV_above_it_on_the_structures_mesh": [["Mo to 1 Si; F to 1 Mo; P to 1 Mo", 0.0], ["Mo to 1 Si; F to 1 Mo", 0.12], ["Mo to 1 Si; F to 1 Mo", 0.16], ["Mo to 1 Si; F to 1 Mo", 0.18]], "structure_Å": "Mo1 0.00 0.00 2.64; F2 2.79 1.88 2.07; P3 2.05 0.81 3.05; F4 2.33 1.67 4.35; F5 3.32 -0.14 3.19; F6 -1.84 2.94 1.93; P7 -0.62 2.23 2.78; F8 -1.07 2.87 4.15; F9 0.43 3.38 2.43; F10 -2.28 -1.08 2.74; P11 -3.44 -0.35 1.84; F12 -3.62 0.87 2.84; F13 -4.64 -1.20 2.42; F14 0.11 -3.46 3.18; P15 0.97 -2.14 3.08; F16 1.63 -2.26 4.53; F17 2.25 -2.73 2.34; F18 -1.96 0.53 5.32; P19 -0.58 -0.11 4.89; F20 -0.83 -1.52 5.56; F21 0.30 0.52 6.04; Si(s) -0.54 0.71 0.10; Mo(s) -2.00 2.82 -0.56; Mo(s) -3.10 -0.16 -0.46"}, "notes_on_the_results": {"doubts": ["It has a ligand that touches its Mo only by another atom than the usual P, which is 3.55 Å away."]}, "run_times": ["a search for a fragment's poses with the learned potential PET-MAD (129 atoms): 1,527 s on 16 vCPUs (AMD EPYC).", "relaxations with a learned potential, and not DFT (129 atoms): 44 s on one shared H100.", "rev-vdW-DF2 relaxation of a slab, 6 runs (108 to 129 atoms): 55 to 2,387 s each on 16 vCPUs (AMD EPYC, Intel Xeon).", "rev-vdW-DF2 single point on a slab, with a search for lower electronic states, 3 runs (108 to 129 atoms): 33 to 435 s each on 16 vCPUs (AMD EPYC).", "r²SCAN+rVV10 single point on a slab, with a search for lower electronic states, 2 runs (108 to 129 atoms): 122 to 197 s each on 16 vCPUs (AMD EPYC).", "optB88-vdW single point on a slab, with a search for lower electronic states, 2 runs (108 to 129 atoms): 48 to 58 s each on 16 vCPUs (AMD EPYC).", "RPBE single point on a slab, with a search for lower electronic states, 2 runs (108 to 129 atoms): 31 to 166 s each on 16 vCPUs (AMD EPYC, Intel Xeon).", "rev-vdW-DF2 force constants of an adsorbate by finite differences in the DFT code, 4 runs (129 atoms): 935 to 1,510 s each on 16 vCPUs (AMD EPYC, Intel Xeon)."]}